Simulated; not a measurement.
{"formula": "Au2AgIn", "space_group": "I4/mmm", "property": "electric field gradients and quadrupole couplings", "method": {"name": "r²SCAN", "program": "dft", "known_error": "These runs use's own PAW data, which differ from the ground state's."}, "notes": ["The gradients are for atoms at rest. Vzz is the tensor's principal value of largest size. A coupling is the size of eQVzz/h, for the isotope's tabulated quadrupole moment Q (Stone, IAEA, INDC(NDS)-0833, 2021).", "Spin–orbit coupling is left out, which can move the gradients at and beside Au and In. In our tests it moved some heavy elements' by next to nothing, and Bi's in Bi₂Se₃ by over half."], "caution": "Some of these results are doubtful; see the notes after them.", "structure": {"cell": {"a": 4.417, "c": 7.552}, "sites": [["Au", "4d", 0, 0.5, 0.25], ["Ag", "2a", 0, 0, 0], ["In", "2b", 0, 0, 0.5]], "relaxed_in": "r²SCAN", "starting_structure": "a calculated one from the Alexandria database"}, "values": {"sites": {"Au": {"Vzz_1e21_V_per_m2": 4.79, "asymmetry": 0.0, "Vzz_axis": "along c", "isotope": "197Au", "quadrupole_coupling_size_MHz": 63.3, "highest_NQR_line_MHz": 31.7}, "Ag": {"Vzz_1e21_V_per_m2": -1.17, "asymmetry": 0.0}, "In": {"Vzz_1e21_V_per_m2": 0.46, "asymmetry": 0.0, "isotope": "115In", "quadrupole_coupling_size_MHz": 8.63, "highest_NQR_line_MHz": 1.44}}}, "ground_state": {"method": "r²SCAN", "program": "dft", "energy_above_hull_meV_per_atom": 33, "magnetic_order": "none"}, "notes_on_the_results": {"notes": ["At Au, a coarser mesh of k-points changes the gradient by 6%.", "By Löwdin's projections in the DFT code, Au's d orbitals hold 9.73 electrons, and dxy + dx²−y² − (dxz + dyz)/2 − dz² is +0.01, with z along the axis of Vzz. These counts move charge from anions to cations, so they compare only between sites with like neighbours, and to about 0.03 electron. A positive imbalance makes Vzz more positive, but uneven p orbitals, which aren't counted, often outweigh it.", "The gradient at Au is less sure than the known error says. Those of linear gold(I) were 11 to 38% too small, and those of square-planar gold(III) up to 1.9 mm/s off, most of all where the measured one is near zero.", "At Ag and In, a coarser mesh of k-points may change the gradient by up to a quarter, or by 0.04 × 10²¹ V/m² where it is small.", "The remaining notes are on the crystal's structure and ground state.", "Another structure of this formula, one from Alexandria in space group Pmmn, lies 9 meV per atom below the crystal."]}, "run_times": {"this_property": ["r²SCAN single point with electric field gradients (4 atoms, 25×25×25 k-mesh): 2.2 min on 4 vCPUs (Intel Xeon).", "r²SCAN single point with electric field gradients on a coarser k-mesh as a check (4 atoms, 5,488 k-points): 38 s on 4 vCPUs (Intel Xeon).", "r²SCAN single point (4 atoms, 15×15×15 k-mesh): 31 s on 4 vCPUs (Intel Xeon).", "Together these used 13 vCPU-minutes."]}}